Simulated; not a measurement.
{"title": "HF turning OH into H₂O, with NH₃ as the proton's relay, on hydroxylated MgO(111), with 13.1 bridging OH per nm²", "sort": "an anion's removal by an acid", "process": "chemical etching, by neutral molecules or atoms in a vacuum, with no ions, light or solvent", "equation": "*Mg + *OH + HF(g) + NH₃(g) → *Mg–F + H₂O(g) + NH₃(g)", "notation": "A star marks an atom that is bound to the rest of the solid, a dot a dangling bond, and (g) one molecule or atom in the gas.", "surface": "hydroxylated MgO(111), with 13.1 bridging OH per nm².", "molecules": ["HF, hydrogen fluoride", "NH₃, ammonia"], "series": [{"series": "A molecule parts over two of the surface's atoms (the etchant: HF; the surface: hydroxylated MgO(111), with 13.1 bridging OH per nm²; the atoms to which its halves are drawn: Mg and OH)", "what_changes": "the proton's relay", "here": "NH₃"}, {"series": "A molecule parts over two of the surface's atoms (the etchant: HF; the proton's relay: NH₃; the atoms to which its halves are drawn: a cation and OH)", "what_changes": "the surface and its site", "here": "hydroxylated MgO(111), with 13.1 bridging OH per nm²; Mg and OH"}], "method": {"slab": "The slab was cut from the bulk crystal, with 3 layers of Mg, of which the lowest is held. Both its outer planes are of OH. For this record DFT relaxed all but the 36 held atoms of the slab's 108 (Mg₃₆H₂₄O₄₈), in a periodic cell of 10.28 by 10.28 Å at 120° (0.91 nm²) that is 27.5 Å high. The cell's sides and the held atoms' places were set beforehand, with our DFT code, another plane-wave PAW code.", "dft": "Plane-wave PAW DFT in VASP 6.6.1, with a cutoff of 500 eV, the Γ point alone, Gaussian smearing of 0.01 eV and a dipole correction. Each gas is one molecule in a box, at the same cutoff. The PAW datasets are VASP's F_GW_new, H_GW, Mg, N_GW_new and O_GW_new, whose projectors are applied in real space on slabs. Structures were converged on r²SCAN+rVV10's own forces, to 0.03 eV/Å unless a doubt says otherwise, by our optimiser, in which a learned potential only chooses the next point. Each energy is then a single point from a fresh start, with its total moment held at a whole number. Where a closed shell on a slab had orbitals that polarise easily, or a narrow gap, a start with opposed moments was tried too, and a triplet if that won, if the gap was narrow or, in r²SCAN+rVV10, if one atom had filled and empty levels close together. A molecule with a small gap was tried at other total moments. Other methods began from r²SCAN+rVV10's moments, and on a slab kept an open shell's total. The lowest state is given, and that search can miss a lower one. The values in HSE06-D3(BJ), rev-vdW-DF2 and RPBE are such single points on r²SCAN+rVV10's structures, and not those methods' own minima or saddles. RPBE has no dispersion term, so can put a state that dispersion binds, as it does a large adsorbed molecule, far too high. The values on a finer k-mesh are single points on the same structures. Short launches in RPBE start each run, seed its spins, and print the charges of r²SCAN+rVV10's orbitals, which they then hold still. Their energies and forces, of which VASP can warn, aren't used. HSE06's exact exchange is on VASP's coarser grid (PRECFOCK = Fast), which by an estimate puts about 1% of such cases off by 0.02 to 0.05 eV, or over 10% of a small value.", "search": "Paths were searched with the potential PET-MAD (PET-MAD-S 1.6, learned from r²SCAN without spin), with D3(BJ) added. From 6 choices of reacting atoms it relaxed 128 poses with the bonds half made, tried to climb from 13 of them to saddles, and drove the bonds from 16 other starts, and found 9 paths, repeats included. The choices were of these sorts: over two bonded atoms; over two atoms that aren't bonded. 3 of the lowest paths were then tried in DFT. The record gives one that runs downhill from the gas if there is one, and otherwise the lowest, preferring those without side reactions. A lower path, or another reaction altogether, may exist. Any barrier between the gas and the path's start wasn't searched for in DFT. Beside those counts, a second search from 30 new starts, with another learned potential, offered DFT two further paths. The lowest product was also sought by a second search, from new starts.", "zero_point_terms": "They are harmonic, from the vibrations of 12 atoms at and around the reacting bonds, with all the others held. DFT's are from central differences of 0.03 Å, which soften the turning of an X–H, so that a free H₂'s or HF's reads up to about 200i cm⁻¹. "}, "known_errors": ["This sort of step hasn't been checked against measurements. Where 17 saddles from the same search were set against experiments, mostly for small molecules on silicon and metals, r²SCAN+rVV10's energy from the gas was off by 0.38 eV on average (70% of their mean size), and too low in 16. These checks, and any counts of repeated searches, are from calculations in our DFT code, another code. The quickest 26 of 28 steps that were searched afresh in both codes had the same sort of outcome, though in one a search found only a part of the path. Their r²SCAN+rVV10 barriers and other energies differed by a mean 0.018 eV (under 2%), and by at most 0.05 eV but for two reaction energies (0.13 and 0.28 eV), whose searches probably found different products. The other 2 weren't compared.", "In a random 44 steps with a whole barrier, a harder search from another seed moved that by a mean 0.04 eV (3%), and lowered no highest saddle by over 0.05 eV, but in two it found only a barrier 0.3 or 0.5 eV (5 or 48%) higher. Of eight with a partial or stray path, it lowered one by 1.05 eV (75% of those barriers' mean). Of 11 with no barrier, it gave a saddle in one. ", "Energies are electronic ones, extrapolated to no smearing, with no zero-point, thermal or entropy terms and no spin–orbit coupling. They hold for this slab and coverage, and the slab's size wasn't varied for this case."], "doubts": ["Some of these results are doubtful; see the notes after them."], "reacting_bonds": {"mechanism_searched": "The molecule's F goes to Mg. Its H goes to OH, which leaves as H₂O. The proton goes by way of NH₃, which takes it and gives up one of its own.", "site_and_mechanism": "over two atoms that aren't bonded", "bonds_to_form": ["Mg73–F109", "N111–H110", "O94–H112"], "bonds_to_break": ["F109–H110", "N111–H112"], "bonds_free_to_break_or_stay": ["O94–Mg79", "O94–Mg82", "O94–Mg83"]}, "outcome": "No saddle was found. The atoms were dragged into the product's bonding, and fell out of it when they were let go. So as far as it was followed, the step needs only the rise to the products apart. The rest of the way to the gas wasn't calculated.", "values": [{"quantity": "rise with no saddle", "definition": "The energy of the products apart less that of the path's start. r²SCAN+rVV10 found no saddle on the way. The other methods didn't test for one.", "eV": null, "withheld_because": ["The surface after the step isn't the equation's product, since Mg73–F109 parted again as it relaxed."]}, {"quantity": "adsorption energy", "definition": "The energy of the path's start less that of the reactants apart. It's negative where the gas binds, before it reacts. Only places near the reacting sites were searched.", "eV": {"r²SCAN+rVV10": -1.25, "HSE06-D3(BJ)": -1.19, "rev-vdW-DF2": -1.14, "RPBE": -0.55, "r²SCAN+rVV10 on a finer k-mesh": -1.25}, "agreement": "The slab's 3 methods with dispersion agree on the sign, and span 0.11 eV, or 9% of r²SCAN+rVV10's value. RPBE, without dispersion, has the same sign as r²SCAN+rVV10.", "zero_point_term_to_add_eV": {"r²SCAN+rVV10": 0.15}}, {"quantity": "reaction energy", "definition": "The energy of the products apart less that of the reactants apart. It's negative where the step releases energy. The surface after was relaxed from this path's end, and may not be in its lowest form.", "eV": null, "withheld_because": ["The surface after the step isn't the equation's product, since Mg73–F109 parted again as it relaxed."]}, {"quantity": "reaction energy to the lowest product found", "definition": "The same equation's energy, to the lowest product of a separate search over sites and conformers, which a learned potential proposed and DFT relaxed. No path to that product was calculated. This case's series take this value. Its route or site: over two bonded atoms. In it Mg73 is bonded to F109, O88, O85, O61, O64 and O65; Mg82 is bonded to F109, O94, O93, O61, O72 and O70; Mg84 is bonded to F109, O92, O87, O72, O64 and O63; F109 is bonded to Mg73, Mg82 and Mg84.", "eV": {"r²SCAN+rVV10": -0.94, "HSE06-D3(BJ)": -0.87, "rev-vdW-DF2": -0.92, "RPBE": -1.05, "r²SCAN+rVV10 on a finer k-mesh": -0.94}, "agreement": "The slab's 3 methods with dispersion agree on the sign, and span 0.07 eV, or 7% of r²SCAN+rVV10's value. RPBE, without dispersion, has the same sign as r²SCAN+rVV10."}], "states": {"about": "All of these are r²SCAN+rVV10's, unless a key names another method. An atom's number is its place in the cell, and a bonded neighbour is any atom within about 1.3 times the sum of the covalent radii, which at a saddle can be a mere contact. Energies count from the surface before the step, with any arriving gas far away. Stiff vibrations are the harmonic ones above 1300 cm⁻¹, of the atoms around the reacting bonds alone. A slab's gap and edges are those of the whole thin slab at its k-points, surface states and underside included, so they aren't the material's own. Where a molecule has no bound empty level, its LUMO is a state of its box. The dipole is the whole cell's, and is positive where its positive end is on top. Bader's charges are from VASP's smooth valence density, in basins that critic2 found, and in tests lay up to 0.23 e from those of our DFT code (about 6% of Si's, and 10% of H's). ", "in_order": [{"state": "the surface before the step", "is": "a minimum", "lengths_Å": {"O94–Mg79": 2.01, "O94–Mg82": 2.01, "O94–Mg83": 2.01}, "stiff_vibrations_per_cm": [3910], "bonded_neighbours_Å": {"Mg73": "O88 2.01, O96 2.01, O85 2.01, O61 2.10, O64 2.10, O65 2.10", "Mg79": "O91 2.01, O90 2.01, O94 2.01, O70 2.10, O67 2.10, O71 2.10", "Mg82": "O94 2.01, O93 2.01, O96 2.01, O61 2.10, O70 2.10, O72 2.10", "Mg83": "O95 2.01, O94 2.01, O85 2.01, O62 2.10, O61 2.10, O71 2.10", "O94": "H106 0.95, Mg82 2.01, Mg83 2.01, Mg79 2.01"}, "bader_charges_e": {"Mg73": 1.67, "Mg79": 1.67, "Mg82": 1.67, "Mg83": 1.67, "O94": -1.46}, "gap_eV": {"r²SCAN+rVV10": 3.23, "HSE06-D3(BJ)": 3.84}, "band_edges_from_the_vacuum_eV": {"r²SCAN+rVV10": {"highest_filled": -3.81, "lowest_empty": -0.59}, "HSE06-D3(BJ)": {"highest_filled": -4.51, "lowest_empty": -0.67}}, "dipole_e_Å": 0.02}, {"state": "the first arriving gas", "is": "a molecule of HF", "lengths_Å": {"F109–H110": 0.92}, "stiff_vibrations_per_cm": [4055], "bonded_neighbours_Å": {"F109": "H110 0.92", "H110": "F109 0.92"}, "bader_charges_e": {"F109": -0.77, "H110": 0.77}, "homo_lumo_gap_eV": {"r²SCAN+rVV10": 9.72, "HSE06-D3(BJ)": 10.73}}, {"state": "the second arriving gas", "is": "a molecule of NH₃", "lengths_Å": {"N111–H112": 1.01}, "stiff_vibrations_per_cm": [1663, 1665, 3449, 3570, 3574], "bonded_neighbours_Å": {"N111": "H113 1.01, H112 1.01, H114 1.01", "H112": "N111 1.01"}, "bader_charges_e": {"N111": -1.23, "H112": 0.41}, "homo_lumo_gap_eV": {"r²SCAN+rVV10": 6.21, "HSE06-D3(BJ)": 6.75}}, {"state": "the path's start", "is": "a minimum", "energy_eV": -1.25, "lengths_Å": {"Mg73–F109": 3.81, "N111–H110": 1.45, "O94–H112": 2.02, "F109–H110": 1.03, "N111–H112": 1.03, "O94–Mg79": 2.07, "O94–Mg82": 2.03, "O94–Mg83": 2.03}, "stiff_vibrations_per_cm": [1304, 1646, 1658, 2085, 3242, 3494, 3564, 3870], "bonded_neighbours_Å": {"Mg73": "O88 2.02, O85 2.02, O96 2.03, O61 2.09, O64 2.10, O65 2.10", "Mg79": "O91 2.02, O90 2.02, O71 2.07, O94 2.07, O70 2.08, O67 2.08", "Mg82": "O93 2.00, O96 2.01, O94 2.03, O61 2.10, O72 2.10, O70 2.12", "Mg83": "O95 2.00, O85 2.01, O94 2.03, O61 2.10, O62 2.11, O71 2.12", "O94": "H106 0.96, Mg82 2.03, Mg83 2.03, Mg79 2.07", "F109": "H110 1.03", "H110": "F109 1.03", "N111": "H113 1.01, H114 1.01, H112 1.03", "H112": "N111 1.03"}, "bader_charges_e": {"Mg73": 1.67, "Mg79": 1.67, "Mg82": 1.68, "Mg83": 1.68, "O94": -1.44, "F109": -0.81, "H110": 0.69, "N111": -1.3, "H112": 0.54, "sum over the atoms from the gas": -0.03}, "gap_eV": {"r²SCAN+rVV10": 3.28, "HSE06-D3(BJ)": 3.89}, "dipole_e_Å": -0.18}, {"state": "the path's end", "is": "no minimum, but the point to which the atoms were dragged", "energy_eV": -0.31, "lengths_Å": {"Mg73–F109": 2.5, "N111–H110": 1.02, "O94–H112": 0.97, "F109–H110": 2.1, "N111–H112": 2.11, "O94–Mg79": 2.27, "O94–Mg82": 2.2, "O94–Mg83": 2.43}}, {"state": "the surface after the step", "is": "a minimum", "lengths_Å": {"Mg73–F109": 2.99}, "bonded_neighbours_Å": {"Mg73": "O88 2.02, O96 2.03, O85 2.03, O65 2.10, O64 2.10, O61 2.13", "Mg79": "O91 1.97, O90 1.97, O67 1.98, O70 2.05, O71 2.05", "Mg82": "O96 1.95, O93 1.98, O72 1.98, O61 2.07, O70 2.08", "Mg83": "O85 1.95, O95 1.98, O62 1.99, O61 2.07, O71 2.08", "F109": "none"}, "bader_charges_e": {"Mg73": 1.66, "Mg79": 1.65, "Mg82": 1.66, "Mg83": 1.66, "F109": -0.84}, "gap_eV": {"r²SCAN+rVV10": 3.24, "HSE06-D3(BJ)": 3.78}, "band_edges_from_the_vacuum_eV": {"r²SCAN+rVV10": {"highest_filled": -6.1, "lowest_empty": -2.86}, "HSE06-D3(BJ)": {"highest_filled": -6.89, "lowest_empty": -3.1}}, "dipole_e_Å": -1.16}, {"state": "the first leaving gas", "is": "a molecule of H₂O", "lengths_Å": {"O94–H112": 0.96}, "stiff_vibrations_per_cm": [1637, 3781, 3884], "bonded_neighbours_Å": {"O94": "H106 0.96, H112 0.96", "H112": "O94 0.96"}, "bader_charges_e": {"O94": -1.23, "H112": 0.62}, "homo_lumo_gap_eV": {"r²SCAN+rVV10": 7.2, "HSE06-D3(BJ)": 7.96}}, {"state": "the second leaving gas", "is": "a molecule of NH₃", "lengths_Å": {"N111–H110": 1.01}, "stiff_vibrations_per_cm": [1662, 1666, 3450, 3570, 3575], "bonded_neighbours_Å": {"H110": "N111 1.01", "N111": "H114 1.01, H110 1.01, H113 1.01"}, "bader_charges_e": {"H110": 0.42, "N111": -1.22}, "homo_lumo_gap_eV": {"r²SCAN+rVV10": 6.2, "HSE06-D3(BJ)": 6.76}}]}, "structures": {"about": "Positions in Å of the reacting groups and the atoms that hold them, with the vacuum along +z. The minima and saddles are r²SCAN+rVV10's. The slab is periodic in its plane, so two bonded atoms may be printed a cell apart.", "the path's start": "O61 -2.58 4.45 11.68; O62 -2.57 7.41 11.65; O64 0.00 2.96 11.64; O65 0.00 5.93 11.63; O67 -7.71 4.45 11.64; O70 -5.14 2.96 11.66; O71 -5.14 5.93 11.66; O72 -2.57 1.48 11.66; Mg73 -0.84 4.45 12.84; Mg79 -6.00 4.45 12.82; Mg82 -3.43 2.95 12.90; Mg83 -3.42 5.94 12.90; O85 -1.70 5.93 13.93; O88 0.86 4.45 13.92; O90 -6.83 2.98 13.93; O91 -6.84 5.92 13.92; O93 -4.29 1.47 13.93; O94 -4.27 4.45 13.98; O95 -4.28 7.42 13.93; O96 -1.70 2.97 13.93; H106 -4.78 4.40 14.78; F109 -0.28 5.18 16.54; H110 -1.24 4.82 16.55; N111 -2.62 4.39 16.45; H112 -2.90 4.42 15.45; H113 -2.81 3.45 16.79; H114 -3.24 5.02 16.96", "the surface after the step": "O61 -2.61 4.45 11.65; O62 -2.56 7.43 11.63; O64 -0.01 2.96 11.62; O65 -0.01 5.94 11.62; O67 -7.73 4.45 11.62; O70 -5.12 3.00 11.70; O71 -5.12 5.90 11.70; O72 -2.56 1.46 11.63; Mg73 -0.85 4.45 12.84; Mg79 -6.11 4.45 12.76; Mg82 -3.34 2.87 12.78; Mg83 -3.34 6.02 12.78; O85 -1.77 5.90 13.92; O88 0.86 4.45 13.92; O90 -6.80 3.01 13.92; O91 -6.80 5.88 13.92; O93 -4.27 1.55 13.92; O95 -4.27 7.34 13.92; O96 -1.77 2.99 13.92; F109 -0.85 4.44 15.84"}, "notes_on_the_results": {"doubts": ["Another proposed path, which might be lower, came to nothing in DFT. It reacted in another way first."]}, "run_times": ["search for the step's paths with the learned potential PET-MAD and D3(BJ) (114 atoms): 3,034 s on 16 vCPUs (AMD EPYC).", "starts for a second search with the learned potential PET-MAD and D3(BJ) (114 atoms): 446 s on 8 vCPUs (AMD EPYC).", "searches for saddles and their ends with a learned potential, and not DFT (114 atoms): 69 s on one shared H100.", "single points on a second search's paths with the learned potential PET-MAD and D3(BJ) (114 atoms): 209 s on 4 vCPUs (AMD EPYC).", "r²SCAN+rVV10 relaxation in VASP, with the learned potential PET-MAD choosing the steps, 8 runs (107 to 114 atoms): 172 to 370 s each on 32 vCPUs (AMD EPYC, Intel Xeon).", "r²SCAN+rVV10 single point in VASP, after a rough start in RPBE, 14 runs (107 to 114 atoms): 190 to 370 s each on 32 vCPUs (AMD EPYC, Intel Xeon).", "r²SCAN+rVV10 relaxation of a molecule in VASP, with the learned potential PET-MAD choosing the steps, 5 runs (2 to 4 atoms): 81 to 130 s each on 8 vCPUs (AMD EPYC, Intel Xeon).", "r²SCAN+rVV10 single point of a molecule in VASP, after a rough start in RPBE, 9 runs (2 to 4 atoms): 38 to 112 s each on 8 vCPUs (AMD EPYC, Intel Xeon).", "r²SCAN+rVV10 search for saddles and their ends in VASP, with the learned potential PET-MAD choosing the steps (114 atoms): 10,346 s on 32 vCPUs (AMD EPYC).", "search for the lowest product with the learned potential PET-MAD and D3(BJ), 2 runs (110 to 114 atoms): 238 to 292 s each on 16 vCPUs (AMD EPYC).", "first guesses at the step's saddles with the learned potential PET-MAD and D3(BJ) (110 atoms): 263 s on 16 vCPUs (AMD EPYC).", "relaxations with a learned potential, and not DFT (107 atoms): 15 s on one shared H100.", "checks of the proposed structures with the learned potential PET-MAD and D3(BJ) (110 atoms): 28 s on 8 vCPUs (AMD EPYC).", "relaxations with the learned potential PET-MAD and D3(BJ) (107 atoms): 33 s on 8 vCPUs (AMD EPYC).", "rev-vdW-DF2 single point in VASP, after a rough start in RPBE, 4 runs (107 to 114 atoms): 119 to 172 s each on 16 vCPUs (AMD EPYC, Intel Xeon).", "RPBE single point in VASP, after a rough start in RPBE, 4 runs (107 to 114 atoms): 92 to 151 s each on 16 vCPUs (AMD EPYC, Intel Xeon).", "HSE06-D3(BJ) single point in VASP, after a rough start in RPBE, 4 runs (107 to 114 atoms): 246 to 279 s each on 32 vCPUs (AMD EPYC, Intel Xeon).", "rev-vdW-DF2 single point of a molecule in VASP, after a rough start in RPBE, 4 runs (2 to 4 atoms): 33 to 54 s each on 8 vCPUs (AMD EPYC, Intel Xeon).", "RPBE single point of a molecule in VASP, after a rough start in RPBE, 4 runs (2 to 4 atoms): 17 to 30 s each on 8 vCPUs (AMD EPYC, Intel Xeon).", "HSE06-D3(BJ) single point of a molecule in VASP, after a rough start in RPBE, 4 runs (2 to 4 atoms): 25 to 45 s each on 8 vCPUs (AMD EPYC, Intel Xeon).", "r²SCAN+rVV10 force constants by finite differences in VASP, 3 runs (107 to 114 atoms): 1,536 to 4,569 s each on 32 vCPUs (AMD EPYC, Intel Xeon).", "r²SCAN+rVV10 force constants by finite differences in VASP, 4 runs (2 to 4 atoms): 263 to 706 s each on 8 vCPUs (AMD EPYC)."]}